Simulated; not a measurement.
{"formula": "LaCuOS", "space_group": "P4/nmm", "property": "relaxed structure and ground state", "method": {"name": "PBEsol", "program": "dft", "in_general": "The crystal is relaxed with density functional theory in a plane-wave PAW code, using PBEsol, a GGA functional, with spin. DFT starts from a learned potential's guess (PET-MAD or PET-OMat) where that lies near the starting structure, and from the starting structure too where the guess goes far. A few collinear magnetic orders are tried wherever a moment survives, and the relaxation keeps the starting symmetry unless such an order lowers it. All this is at 0 K, for perfectly ordered crystals, without zero-point energy, spin–orbit coupling, a Hubbard U or long-range dispersion forces."}, "values": {"volume_Å3_per_atom": 16.23, "density_g_per_cm3": 6.41, "formation_energy_eV_per_atom": -2.105, "band_gap_eV": 1.53, "least_direct_gap_eV": 1.53, "magnetic_order": "none"}, "structure": {"origin_choice": 2, "cell": {"a": 3.935, "c": 8.386}, "sites": [["La", "2c", 0.25, 0.25, 0.3491], ["Cu", "2a", 0.75, 0.25, 0], ["O", "2b", 0.75, 0.25, 0.5], ["S", "2c", 0.25, 0.25, 0.8407]], "relaxed_in": "PBEsol", "starting_structure": "a measured one from the Crystallography Open Database", "before_relaxation": {"space_group": "P4/nmm", "origin_choice": 2, "cell": {"a": 3.996, "c": 8.517}, "sites": [["La", "2c", 0.25, 0.25, 0.3522], ["Cu", "2a", 0.75, 0.25, 0], ["O", "2b", 0.75, 0.25, 0.5], ["S", "2c", 0.25, 0.25, 0.839]]}}, "measured": ["Measured at an unlisted temperature: a = 3.996 Å and c = 8.517 Å (Ueda and Hosono, Thin Solid Films 411, 115, 2002; COD 1532334). The relaxed volume is 4.5% smaller. In the measured cell, the relaxed fractional coordinates put every atom within 0.03 Å of its measured place."], "notes_on_the_results": {"notes": ["Relaxed LaCuOS: space group P4/nmm, 8 atoms in the primitive cell, 16.23 Å³ per atom, 6.41 g/cm³", "Neighbours: La has 4 O at 2.34 Å and 4 S at 3.21 Å. Cu has 4 S at 2.38 Å and 4 Cu at 2.78 Å [CuS₄ tetrahedron]. O has 4 La at 2.34 Å. S has 4 Cu at 2.38 Å and 4 La at 3.21 Å. The shortest La–Cu distance is 3.53 Å and La–La 3.76 Å.", "Formation energy: −2.105 eV per atom, from double hcp La (space group P6_3/mmc), fcc Cu (space group Fm-3m), O₂ molecules and orthorhombic S₈ (space group Fddd).", "Magnetism: no moments survive from a start with parallel spins.", "Band gap (PBEsol): 1.53 eV, direct, at Γ."]}, "run_times": {"this_calculation": ["PBEsol single point, 2 runs (8 atoms): 5 s (294 k-points) and 9 s (64 k-points, spin-polarised) on 4 vCPUs (Intel Xeon).", "PBEsol relaxation (8 atoms, 64 k-points, 6 steps): 11 s on 4 vCPUs (Intel Xeon).", "PBEsol single point with band energies, 2 runs (8 atoms, 64 k-points): 6 s (bands at 3 k-points) and 7 s (bands at 63 k-points) on 4 vCPUs (Intel Xeon).", "Together these used 2.5 vCPU-minutes."]}}